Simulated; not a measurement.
{"formula": "Sr2MnSbO6", "space_group": "I4/m", "property": "electric field gradients and quadrupole couplings", "method": {"name": "r²SCAN+U (U = 1.7 eV on Mn)", "program": "dft", "known_error": "In our tests on 74 crystals, none a known magnet or with a U, 83 quadrupole couplings lay typically 10% from the measured ones, but small ones can be far off, and in four salts with nearly degenerate d orbitals Fe's Mössbauer splittings were mostly 1.6 to 3 times too large."}, "notes": ["The gradients are for atoms at rest. Vzz is the tensor's principal value of largest size. A coupling is the size of eQVzz/h, for the isotope's tabulated quadrupole moment Q (Stone, IAEA, INDC(NDS)-0833, 2021). A site's number counts its element's sites in the structure's order.", "Spin–orbit coupling is left out, which can move the gradients at and beside Sb. In our tests it moved some heavy elements' by next to nothing, and Bi's in Bi₂Se₃ by over half.", "The gradients are those of the magnetic state, whose order, uneven filling of the orbitals or slight distortion can give a site a gradient or an asymmetry that the structure's symmetry forbids. Where it makes a site's atoms differ, the largest is given. An NQR line leaves out the hyperfine field of that order, which would split it.", "The remaining notes are on the crystal's structure and ground state.", "In our tests on oxides, the gap in r²SCAN with a U missed measured ones by 0.5 eV on average, and was about as often too wide as too narrow.", "r²SCAN+U can choose the wrong magnetic order, or give one to a crystal that really has none."], "caution": "The crystal's structure or ground state is in some doubt; see the notes after the results.", "structure": {"cell": {"a": 5.459, "c": 8.385}, "sites": [["Sr", "4d", 0, 0.5, 0.25], ["Mn", "2a", 0, 0, 0], ["Sb", "2b", 0, 0, 0.5], ["O", "4e", 0, 0, 0.2665], ["O", "8h", 0.1999, 0.2915, 0]], "relaxed_in": "r²SCAN+U (U = 1.7 eV on Mn)", "starting_structure": "a calculated one from the Materials Project"}, "values": {"sites": {"Sr": {"Vzz_1e21_V_per_m2": -3.21, "asymmetry": 0.0, "isotope": "87Sr", "quadrupole_coupling_size_MHz": 23.7, "highest_NQR_line_MHz": 3.94}, "Mn": {"Vzz_1e21_V_per_m2": -2.08, "asymmetry": 0.0, "isotope": "55Mn", "quadrupole_coupling_size_MHz": 16.6, "highest_NQR_line_MHz": 4.97}, "Sb": {"Vzz_1e21_V_per_m2": -10.1, "asymmetry": 0.0, "Vzz_axis": "along c (towards a neighbouring O)", "isotope": "121Sb", "quadrupole_coupling_size_MHz": 132, "highest_NQR_line_MHz": 39.6}, "O1": {"Vzz_1e21_V_per_m2": 9.72, "asymmetry": 0.0, "isotope": "17O", "quadrupole_coupling_size_MHz": 6.01, "highest_NQR_line_MHz": 1.8}, "O2": {"Vzz_1e21_V_per_m2": 10.5, "asymmetry": 0.07, "isotope": "17O", "quadrupole_coupling_size_MHz": 6.47, "highest_NQR_line_MHz": 1.94}}}, "ground_state": {"method": "r²SCAN+U", "program": "dft", "energy_above_hull_meV_per_atom": 0, "magnetic_order": "ferromagnetic"}, "notes_on_the_results": {"notes": ["By Löwdin's projections, Sb's p orbital along the axis of Vzz holds 0.60 electrons, and the two across it 0.59 each on average. These counts move charge from anions to cations, so they compare only between sites with like neighbours, and to about 0.03 electron. In our tests an imbalance of under 0.2 electron followed the gradient poorly.", "The remaining notes are on the crystal's structure and ground state.", "The gap depends on the magnetic order: on the k-points of the final runs in r²SCAN+U, an order with opposed spins at +8.4 meV per Mn has a gap about 0.5 eV wider than the given order's.", "The electrons with a U may settle in several states, and this is the lowest that a search found in this cell."]}, "run_times": {"this_property": ["r²SCAN+U single point with electric field gradients (10 atoms, 8×8×8 k-mesh, spin-polarised): 7 s on 16 vCPUs (AMD EPYC).", "r²SCAN+U single point (10 atoms, 8×8×8 k-mesh, spin-polarised): 11 s on 16 vCPUs (AMD EPYC).", "Together these used 4.8 vCPU-minutes."]}}